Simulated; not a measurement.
{"formula": "Ca2FeTeO6", "space_group": "P-1", "property": "effective masses", "method": {"name": "r²SCAN+U without spin–orbit coupling or phonons, as the bare bands' conductivity masses, averaged over each edge's carriers at 300 K", "program": "The DFT code and BoltzTraP2 26.3.1"}, "notes": ["A carrier's mass is the harmonic mean over directions.", "The distance to the next band is the least at one k-point, among the states within 0.1 eV of the edge.", "The moments are held in their order, which a real crystal may have lost at 300 K. Another order, even of nearly the same energy, can halve or double a heavy mass.", "These masses can depend strongly on the U, and with the same U two codes differed by a quarter in one of our tests. Real carriers in such a crystal may hop as small polarons, which are left out.", "The remaining notes are on the crystal's structure and ground state.", "In our tests on oxides, the gap in r²SCAN with a U missed measured ones by 0.5 eV on average, and was about as often too wide as too narrow.", "r²SCAN+U can choose the wrong magnetic order, or give one to a crystal that really has none."], "caution": "Some of these results are doubtful; see the notes after them.", "values": {"electron_mass_mₑ": 0.52, "electron_masses_by_direction_mₑ": {"at 17° from c": 0.44, "at 22° from [011]": 0.51, "at 18° from a": 0.63}, "electron_density_of_states_mass_mₑ": 0.51, "effective_density_of_conduction_states_at_300_K_per_cm3": 9.1e+18, "distance_to_the_next_conduction_band_of_its_spin_eV": 0.91, "hole_mass_mₑ": 28, "hole_masses_by_direction_mₑ": {"at 21° from the normal to the ac plane": 21, "at 27° from the normal to the bc plane": 28, "at 22° from [101]": 40}, "hole_density_of_states_mass_mₑ": 13, "effective_density_of_valence_states_at_300_K_per_cm3": 1.1e+21, "distance_to_the_next_valence_band_of_its_spin_eV": 1.05}, "structure": {"cell": {"a": 5.531, "b": 5.502, "c": 5.529, "alpha": 118.97, "beta": 91.73, "gamma": 118.85}, "sites": [["Ca", "2i", 0.2704, 0.5022, 0.7416], ["Fe", "1a", 0, 0, 0], ["Te", "1f", 0.5, 0, 0.5], ["O", "2i", 0.1653, 0.538, 0.2834], ["O", "2i", 0.309, 0.1098, 0.3111], ["O", "2i", 0.3334, 0.1224, 0.8023]], "relaxed_in": "r²SCAN+U (U = 2.5 eV on Fe)", "starting_structure": "a calculated one from the Alexandria database"}, "ground_state": {"method": "r²SCAN+U", "program": "dft", "energy_above_hull_meV_per_atom": 56, "magnetic_order": "antiferromagnetic"}, "notes_on_the_results": {"notes": ["HSE06 puts a band edge in another valley, so the masses may differ from these.", "The magnetic cell is twice as large as the crystal's primitive cell. That folds the bands, so the next band can be the same one, brought from another wavevector."], "on_the_method": {"known_error": "We have no test on magnets or on bands as narrow as its holes', whose masses depend strongly on the functional and the U, and whose real carriers often hop as small polarons."}}, "run_times": {"this_property": ["r²SCAN+U single point with band energies, 5 runs (20 atoms, 224 k-points, spin-polarised): from 40 s (bands at 110 k-points) to 68 s (bands at 320 k-points) on 16 vCPUs (AMD EPYC), summing to 4.2 min.", "BoltzTraP2, band interpolation and Boltzmann transport (20 atoms, 4 bands, 507 irreducible k-points): 6 s on 4 vCPUs (Intel Xeon).", "Together these used 67 vCPU-minutes."]}}